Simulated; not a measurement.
{"formula": "Fe5Si3", "space_group": "P6_3/mcm", "property": "thermal expansion", "method": {"name": "harmonic phonons by finite displacements in r²SCAN", "program": "Our DFT code for the forces and phonopy 4.13 for the interpolation, with our own scripts for the force constants and sums", "known_error": "In our tests of r²SCAN, 11 of 136 crystals with a measured structure had an imaginary mode, and in 7 crystals whose lowest mode was at 20i to 73i cm⁻¹, VASP's lay within 9 cm⁻¹ of it."}, "notes": ["Its magnetic state has less symmetry than its space group, as has any distortion that comes with it, which can split modes, and where it makes two kinds of one named point, the softer is listed.", "The electrons are smeared by 0.15 eV, which weakens any anomaly that comes from the Fermi surface.", "The k-points can move a metal's low modes far: in our tests a denser mesh raised one by half in one metal, and made a large imaginary one real in another.", "The remaining notes are on the crystal's structure and ground state.", "r²SCAN puts the magnetic metals Cr, Fe and Co too low in energy beside many of their compounds, so one that has been made can seem unstable, most of all where that element is among its competing phases.", "r²SCAN can give a metal moments that are too large, or that the real one lacks, and can choose the wrong order."], "caution": "Some of these results are doubtful; see the notes after them.", "values": {"mean_linear_expansion_at_300_K_1e-6_per_K": null}, "structure": {"cell": {"a": 6.72, "c": 4.671}, "sites": [["Fe", "4d", "1/3", "2/3", 0], ["Fe", "6g", 0.2343, 0, 0.25], ["Si", "6g", 0.6011, 0, 0.25]], "relaxed_in": "r²SCAN", "starting_structure": "a measured one from the Crystallography Open Database"}, "ground_state": {"method": "r²SCAN", "program": "our DFT code", "energy_above_hull_meV_per_atom": 6, "magnetic_order": "antiferromagnetic"}, "notes_on_the_results": {"notes": ["No expansion was calculated, since the quasi-harmonic approximation needs every phonon to be real.", "The imaginary modes weren't calculated again with more k-points, although too few can make one where the bands are steep.", "There are imaginary modes at 6 of the 6 wavevectors that were calculated. The lowest calculated mode is 164i cm⁻¹ at M. It has 73% of its kinetic energy on Fe and 27% on Si, and moves the atoms mostly perpendicular to c. Si moves furthest. So in r²SCAN the crystal would distort at 0 K, but that functional can invent such a mode in a magnetic metal. In our test it gave a stable ferromagnet (hcp Co) a mode of about 250i cm⁻¹ in two codes, where PBEsol has a real one at 266 cm⁻¹.", "The remaining notes are on the crystal's structure and ground state.", "In its magnetic order, a distortion strains the crystal by up to 1.2% and shifts atoms by up to 0.09 Å, which is averaged out in the structure that is given."]}, "run_times": {"this_property": ["Our DFT code, r²SCAN single point, 66 runs (spin-polarised): from 48 s (32 atoms, 128 k-points) to 7.3 min (64 atoms, 64 k-points) on 16 vCPUs (AMD EPYC), summing to 5.3 h.", "phonopy, phonon spectrum and thermal properties from given force constants (16 atoms): 3 s on 4 vCPUs (Intel Xeon).", "phonopy, phonon density of states from given force constants (16 atoms): 1 s on 4 vCPUs (Intel Xeon).", "Together these used 85 vCPU-hours."]}}